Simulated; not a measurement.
{"formula": "Li2MnAsO6", "space_group": "C2", "property": "magnetic ground state among collinear orders", "method": {"name": "r²SCAN+U (U = 1.7 eV on Mn)", "program": "dft", "known_error": "On oxides and halides with a U in our tests, it told rightly whether a magnet has a net moment or is an antiferromagnet in 158 of 184, missed measured ordered moments by 0.3 μB on average, and gave an order to 10 of 11 that really have none. Its competing phases and elements may have used any of our builds. Put on one zero, their energies agreed within 0.13 meV per atom in nine of ten, but about one magnetic run in fifty ended in another state."}, "notes": ["The moments are spins alone, and a site's is that within a sphere whose radius is about 0.4 of its atom's shortest bond.", "A label such as O1 counts that element's sites, in the structure's order.", "The polarisation is averaged over about 0.1 eV."], "caution": "Some of these results are doubtful; see the notes after them.", "structure": {"cell": {"a": 4.938, "b": 8.325, "c": 5.146, "beta": 111.61}, "sites": [["Li", "2a", 0, 0, 0], ["Li", "2a", 0, 0.3549, 0], ["Mn", "2b", 0, 0.5375, 0.5], ["As", "2b", 0, 0.2012, 0.5], ["O", "4c", 0.1982, 0.365, 0.7264], ["O", "4c", 0.2171, 0.1814, 0.2833], ["O", "4c", 0.2398, 0.5497, 0.2868]], "relaxed_in": "r²SCAN+U (U = 1.7 eV on Mn)", "starting_structure": "a calculated one from the Open Quantum Materials Database"}, "values": {"magnetic_order": "ferromagnetic", "kind_of_order_is_decided_in_this_method": true, "net_moment_μB_per_formula_unit": 2.0, "magnetisation_T": 0.24, "site_moments_μB": {"Mn": 2.45, "O1": -0.07, "O2": -0.05, "O3": -0.27}, "spin_polarisation_at_fermi_level_percent": 100, "whole_band_gap_of_the_insulating_spin_eV": 3.36, "list_of_orders": [{"order": "parallel spins", "energy_meV_per_magnetic_atom": 0}, {"order": "spins opposed in none of the Mn–Mn pairs at 4.84 Å and half at 5.15 Å", "energy_meV_per_magnetic_atom": 7.6}, {"order": "spins opposed in none of the Mn–Mn pairs at 4.84 Å and all at 5.15 Å", "energy_meV_per_magnetic_atom": 16.2}, {"order": "spins opposed in all of the Mn–Mn pairs at 4.84 Å and none at 5.15 Å", "energy_meV_per_magnetic_atom": 39}]}, "ground_state": {"method": "r²SCAN+U", "program": "dft", "energy_above_hull_meV_per_atom": 158}, "notes_on_the_results": {"notes": ["By their coarse meshes of k-points, the list's energies can be several meV off.", "This is the lowest state found from 12 collinear starts. The list's distances and energies, per Mn, are from rougher runs with fewer k-points, on the structure relaxed from parallel spins. With the two compared states relaxed and with the full k-points, the best other state of short period (spins opposed in none of the pairs at 4.84 Å and all at 5.15 Å) lies 15.9 meV per Mn higher. An order that turns over less often, as with two layers up and two down, or unevenly, as with one spin in four, lies closer to parallel spins, at +7.5 meV per Mn with the full k-points, but isn't counted as the best other state. The list leaves out further states, from +48 up.", "The electrons with a U may settle in several states, and this is the lowest that a search found in this cell.", "It is a half-metal, with its gap in the minority spin.", "The crystal comes out as a metal with its U, which suits insulators: a U favours moments, and an order of charges or orbitals that would open a gap can be missed."]}}